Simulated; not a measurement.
{"formula": "Fe2B", "space_group": "I4/mcm", "property": "shifts of the vibrations at Γ with pressure", "method": {"name": "harmonic modes at Γ, from force constants by displacements in r²SCAN, in cells with 2% less and more volume, with the shape and atoms relaxed, in the same magnetic order", "program": "The DFT code, with our own scripts for the modes and their slopes", "known_error": "In our only test on a metal, Sb, the slope was nearly twice the measured one, while in 14 insulators without moments, half of 62 measured slopes, all under 10 cm⁻¹ per GPa, were met within 0.4."}, "notes": ["A Grüneisen parameter is −d ln ν/d ln V, and a slope is that times the frequency over the bulk modulus, both at zero pressure and 0 K.", "A line whose frequency is imaginary or zero is given no shift.", "A negative frequency is an imaginary one.", "The k-points can move a metal's low modes far: in our tests a denser mesh raised one by half in one metal, and made a large imaginary one real in another.", "The remaining notes are on the crystal's structure and ground state.", "r²SCAN can give a metal moments that are too large, or that the real one lacks, and can choose the wrong order."], "caution": "Some of these results are doubtful; see the notes after them.", "structure": {"cell": {"a": 5.095, "c": 4.231}, "sites": [["Fe", "8h", 0.1676, 0.6676, 0], ["B", "4a", 0, 0, 0.25]], "relaxed_in": "r²SCAN", "starting_structure": "a measured one from the Crystallography Open Database"}, "values": {"highest_mode_slope_cm-1_per_GPa": null, "highest_mode_gruneisen_parameter": null, "least_gruneisen_parameter_of_modes_from_50_cm-1": null, "modes": null, "bulk_modulus_GPa": 230, "percent_change_of_axes_for_1_percent_of_volume": {"a": 0.31, "c": 0.38}}, "measured": ["Measured: bulk modulus 235 GPa (powder, X-ray diffraction in a diamond anvil cell).", "Measured: bulk modulus 164 GPa."], "ground_state": {"method": "r²SCAN", "program": "dft", "energy_above_hull_meV_per_atom": 0, "magnetic_order": "ferromagnetic"}, "notes_on_the_results": {"notes": ["If it's really a metal, free electrons largely hide the infrared lines.", "An imaginary frequency means that in r²SCAN the crystal would distort along that vibration. Moving the atoms along the vibration at 138i cm⁻¹ would lower the space group to I4/m.", "No shift counts as a value, since the structure is unstable as calculated.", "Its harmonic spectrum, by frozen waves, has a mode of 124i cm⁻¹ at Γ, so the crystal may distort at 0 K, and all of this is for the undistorted structure. r²SCAN can invent an imaginary mode in a magnetic metal: in our test it gave a stable ferromagnet (hcp Co) a large one, in two programs. In those waves only one wavevector has an imaginary mode, as in that test, so it may well be invented, and no frequency here counts as a value.", "The remaining notes are on the crystal's structure and ground state.", "Learned potentials relaxed some other structures of this formula and put them higher, and DFT didn't calculate them, so one may still be lower."]}, "run_times": {"this_property": ["r²SCAN relaxation in a fixed cell, 7 runs (6 atoms, 12×12×12 k-mesh, spin-polarised): from 10 s (1 step) to 34 s (3 steps) on 16 vCPUs, summing to 2.4 min.", "r²SCAN finite-difference Γ-point phonons with their ground state, 3 runs (6 atoms, 12×12×12 k-mesh, spin-polarised): 82 s to 2.8 min each on 16 vCPUs, summing to 5.5 min.", "Together these used 2.1 vCPU-hours."]}}